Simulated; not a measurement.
{"film": "Ir", "face": "Ir(211)", "precursor": "Ir(acac)(CO)2", "co_reactants": ["HCOOH"], "abbreviations": {"Hacac": "acetylacetone (enol), C5H8O2", "acac": "acetylacetonate, C5H7O2"}, "about": "A calculated cycle of thermal atomic layer deposition (ALD), in growth on one face of the film itself, so it says nothing of nucleation on another material. Its values are calculated, and use a measurement only where they say so. The precursor and the process may never have been tried, and volatility wasn't calculated. * marks an adsorbed species, (g) a gas and (s) a solid. Formulas show which atoms are joined, and no multiple bonds.", "caveat": "In rev-vdW-DF2's tests of this slab with Cl, CO and an adatom, a finer k-mesh than the energies' moved an energy of adsorption by up to 0.008 eV (0.4%), a wider cell (where the site was the same) by 0.009 eV (0.5%), and more held layers by 0.02 eV (1.2%), where the percentages are of those energies' mean size.", "series": ["Thermal ALD on Ir(211) with HCOOH, in which the metal's precursor changes", "Thermal ALD on Ir(211) from Ir(acac)(CO)2, in which the co-reactant changes", "Thermal ALD from Ir(acac)(CO)2 and HCOOH, in which the film or its face changes"], "conditions": "Ir(acac)(CO)2 at 10 Pa for 2 s, then HCOOH at 100 Pa for 10 s, each followed by 5 s in vacuum.", "method": {"slab": "The slab was cut from the crystal at rev-vdW-DF2's lattice (a = 3.859 Å), and is 8.5 Å thick, with its lowest 50% of atoms held. It has (111) terraces three atoms wide, between (100) steps.", "dft": "Plane-wave PAW DFT in our DFT code. Each adsorbed fragment and each step was calculated alone on a slab about 11 to 14 Å wide. Learned potentials proposed poses and paths, and rev-vdW-DF2 gave the structures and the adsorbates' harmonic vibrations. r²SCAN+rVV10, optB88-vdW and RPBE are single points on those. optB88-vdW is close kin to rev-vdW-DF2, so their agreement shows little. RPBE has no dispersion, and can leave a molecule unbound on those structures, which acts as a false barrier to its landing, so its kinetics means little for bulky precursors.", "network": "The steps were listed by rule: the loss of each ligand, the scissions of small fragments, chosen transfers of H and of ligands, and the ways to volatile products. A step outside that list may be faster. A metal complex or silane that any of our cycles doses is taken only in the pose in which it lands, even where a step makes it on the face. Some have a form that is lower by 0.2 to about 2 eV, so such a step can be far too slow. A larger ligand breaks down only by the one or two routes that a rough search with the learned potential PET-MAD found easiest, and takes H in one order. That choice matters: for one Ru precursor, adding other cycles' carbon fragments cut the growth 7 to 600 times, and the precursor's own deposition thousands of times.", "rates": "Harmonic transition-state theory, on the adsorbates' own modes less a saddle's lowest, with those under 50 cm⁻¹ raised to that, and ideal gases with their full entropy. There's no tunnelling, and equivalent paths count once. Diffusion and a molecule's landing in its adsorbed state are assumed to have no barrier. An atom joins or leaves a solid, with no barrier, as a bare adatom. On a flat face a lone one usually lies well above the solid, so the last ligand may leave more easily at a real step or island. A metal atom can also do so with one of the face's O, as at a kink, and in a further run with one halogen. Either can give etching, which may or may not be real. Where DFT's layers of a compound film's own elements, or of Al or Zn, gather into islands, atoms also pass straight between those and the solids, which can speed etching as well as growth, though a step's values are a lone adatom's. Other atoms first have to leave theirs.", "simulation": "Our own mean-field rate equations, with 15 sites a nm² and nothing fitted to measurements, ran from the clean face for up to 100 cycles. Residues can go on building up for thousands, so even a growth that isn't marked as still changing may later fall, or stop. By-products never return, one with a metal, Si or B but no C or H leaves no faster than its vapour pressure in that functional allows (where it isn't also a reactant, and the calculated solids and 100 Pa of O2 can make it up; RPBE's is often many powers of ten above the others', and can give false etching), and the face keeps its structure. In a cycle, residues stay on top and block the face, and a solid that their chemical potentials favour is only noted. The precursor was also run by itself, on the steps that all its cycles on this face share, and once more with its metal's carbides, nitrides, oxides and phosphides free to grow and one atomic layer of the film within reach. Any carbon of its own can also become graphite, with no barrier, in a third such run, and in no other. In those three its own O, and its N except on a nitride, are crowded as its other fragments are. No other solid has a surface of its own, so the model can miss the growth of an oxide that ends a real window. The cycles ended sooner only where they repeated exactly, or were very slow to integrate. Any others are marked as still changing if their deposit varied by over 5% plus 0.005 atoms a nm² in the last 30, unless they swing. A swing's mean can depend on the time steps. Bare foreign adatoms that are under 1e-20 a site name no solid, unless the face also holds islands of them, or bare carbon chains.", "crowding": "A fragment's binding weakens as in DFT's layers of it, or of one with the same two or more atoms other than H, and steeply beyond the densest, which a small cell can make too sharp for a large ligand. Any other, and NH3, is raised by the layer's spreading pressure times its van der Waals footprint, and if it's volatile by at most its binding. Any attraction in DFT's layers is left out, unless single atoms gather into islands. A gas with a calculated vapour pressure counts as volatile above 1e-4 Pa, a sharp switch that can itself start or stop the growth. Only this cycle's own layers lend their curves, so another cycle on this face may crowd the same fragment differently. A molecule that may lie on top of the layer takes almost no room, so one that evaporates slowly can pile up past a layer. A metal complex's saddle is raised as its reactants are, and any other by the mean of its two sides. There are no hydrogen bonds between unlike species, so NH3 and H2O are hindered too much. In 5678 of our rev-vdW-DF2 calculations of a fragment or a saddle in a layer of another, made after this rule was chosen, the mean rise was 0.52 eV, and 0.80 eV by this rule, whose mean error was 0.50 eV (77% of the rises' mean size). 40% of those layers were of O, CO, Cl or F, and 75% on pure metals. A full layer can jam, since a step's products need their whole size in it, which can give a false lack of growth. Growth can be very sensitive to those sizes: making one residue 7% smaller cut one cycle's a hundredfold, and giving fragments that differ only in H their own sizes, in place of one, moved some onsets by over 200 K, in several functionals alike. The model also assumes that H crowds only H, that bare metal atoms crowd only each other, that a co-reactant's own O, N, halogen, Si, B, Al or Zn species crowd only each other (but for O beside a halide or oxide precursor), and that all the rest crowd each other. In DFT's layers those groups do crowd each other. The assumption stands in for a real layer's defects and for reactions on top of it, so the groups' amounts can add up to more than a real face holds. One further run has a single group. Where a layer was calculated in two cells, and its lone fragment binds more strongly in the wider one than in the narrower, that gain is left out, as is any smaller repulsion."}, "checks_against_measurements": ["This model missed our pass mark against published processes (70% of each outcome right, and temperatures within 50 K, better than guessing their median and 75% in order). So did an earlier version, whose cases guided its changes. It ran at its own doses, on flat faces, and is fitted to no case, but wasn't built blind to any. Growth counted, self-limited or not, at any temperature that the paper tried, unless one foreign solid stayed favoured. The figures are rev-vdW-DF2's. Its new cases are too few for a pass. Of 6 processes that grew the metal, it grew it in 3, but all of those are just old cases with one more dose. In 6 that grew an oxide or a nitride, it grew no metal, but nothing else either. For 7 precursors, its temperatures of decomposition were a mean 219 K from the published ones (42% of the absolute temperature; +162 K with its sign), or 120 K (23%; +40 K) if their carbon can become graphite, against 85 K for guessing their median. Many of the published ones are only upper bounds, and one is disputed. On the old cases, which are no test of the changes, it grew the metal in 19 of the 24 that did (RPBE in 4, and rev-vdW-DF2 in 2 if every adsorbate crowds every other), and wrongly in 3 of the 11 that didn't. It was off by 78 K (16%; +58 K) in 18 lowest reported temperatures of growth, against 47 K for guessing, and by 267 K (50%; +255 K) in 8 of decomposition, or 126 K (24%; +37 K) with graphite, against 86 K. Temperatures outside 50 to 650 °C count as those ends, and without graphite 9 of the 15 precursors didn't decompose below 650 °C. Most of the processes that grew the metal burn the ligands of Ru, Rh or Ir, and none confirms the model's growth from a chloride, or of a silicide or an aluminide.", "Against the tabulated enthalpies of 26 whole reactions of 12 precursors (halides, carbonyls and RuO₄), for each molecule of precursor, the mean absolute error was 1.57 eV (47% of the mean size) in rev-vdW-DF2, 1.59 (47%) in r²SCAN+rVV10, 1.94 (57%) in optB88-vdW and 1.76 (52%) in RPBE. Every one was too far uphill in every method, so the methods' spread doesn't show this error. VASP repeated three of them in all but RPBE, and was a further 0.05 to 0.36 eV uphill (2% to 13% of the error). In rev-vdW-DF2, 93 differences between them of over 0.3 eV (5.1 on average) were 15% off, and 95% had the right sign. So rev-vdW-DF2 missed our pass mark (0.5 eV and 15%). For 3 that burn two precursors' ligands, the mean absolute error was 5.53 eV (8.9% of the mean size) in rev-vdW-DF2, 4.46 (7.1%) in r²SCAN+rVV10, 5.67 (9.1%) in optB88-vdW and 4.88 (7.8%) in RPBE. So rev-vdW-DF2 missed our pass mark (the same).", "Against 15 barriers of small molecules on Ru, Rh, Ir and NiAl, derived from measurements (three are those of functionals that match molecular beams, one of them RPBE), the mean absolute error was 0.41 eV (46% of the mean size) in rev-vdW-DF2, 0.50 (55%) in r²SCAN+rVV10, 0.35 (39%) in optB88-vdW and 0.16 (18%) in RPBE. On average rev-vdW-DF2 put the 7 from the gas 0.56 eV (77%) too low, the 5 splittings on the surface 0.29 eV (31%) too low and the 3 recombinations 0.28 eV (22%) too high. In rev-vdW-DF2, 29 differences between them of over 0.2 eV (0.87 on average) were 58% off, and 86% had the right sign. So rev-vdW-DF2 missed our pass mark (0.2 eV and 25%, with differences under 50% off and 85% right in sign). RPBE met it. Trends between faces are barely tested. No measured case had a halogen, a precursor or a large ligand, or was on Mo or a silicide.", "Against 9 binding energies of H, O and small molecules on Ru, Rh and Ir, derived from measurements, the mean absolute error was 0.33 eV (29% of the mean size) in rev-vdW-DF2, 0.49 (43%) in r²SCAN+rVV10, 0.33 (29%) in optB88-vdW and 0.29 (25%) in RPBE. In rev-vdW-DF2, all of them were too strong. RPBE's error is mostly that of NH₃ and two alkanes, which it binds too weakly or not at all. In rev-vdW-DF2, 7 differences between them of over 0.2 eV (0.61 on average) were 25% off, and 100% had the right sign. So rev-vdW-DF2 missed our pass mark (0.2 eV and 25%, with differences under 50% off and 85% right in sign). Trends between faces are barely tested. No measured case had a halogen, a precursor or a large ligand, or was on Mo or a compound."], "this_network": {"fragments": 62, "steps": {"with a saddle": 95, "with no saddle on their lowest proposed path": 2}, "layers": 12}, "how_steps_are_given": "Each functional's list is the reaction energy and the barrier (electronic, in eV), and log10 of the rate constant per second at 200, 300 and 400 °C. All are for the bare face, and count from reactants that lie apart, so crowding changes them. A rate is the constant times each reactant's coverage, and a landing's is for one site at its dose's pressure. The bonds and the prefactor are rev-vdW-DF2's, and the prefactor goes with the electronic barrier at 300 °C. The lists of fastest steps rank only scissions, chosen transfers and desorption, and not additions or most other reverse steps, which may be faster.", "cycle": {"simulation": "rev-vdW-DF2's at 375 °C", "outcome": "self-limited growth", "its last cycle's balance for each Ir atom, to two figures, without traces but with side reactions, which an endless supply of gas can make huge": "Ir(acac)(CO)2(g) + 6000 HCOOH(g) → Ir(s) + 0.45 CH2CO(g) + 3500 CO2(g) + 0.081 C2H2(g) + 2600 CO(g) + 3500 H2(g) + 2600 H2O(g)", "route": "One closed route along that cycle's net flows, for one unit of Ir. Others run beside it, so its net reaction needn't be the balance.", "net": {"reaction": "Ir(acac)(CO)2(g) + 6 HCOOH(g) → Ir(s) + 13 CO(g) + 13/2 H2(g) + 3 H2O(g)", "electronic energy, and free energy at 200, 300 and 400 °C with each gas at 1 bar, in eV": {"rev-vdW-DF2": [14.23, 1.65, -0.53, -2.72], "r²SCAN+rVV10": [15.39, 2.82, 0.63, -1.55], "optB88-vdW": [13.46, 0.89, -1.3, -3.48], "RPBE": [12.15, -0.43, -2.61, -4.8]}, "agreement": "The functionals disagree on the sign at 300 °C, where they differ by up to 3.24 eV, or 256% of its mean size.", "by_other_methods": {"about": "Enthalpy at 298 K, partly from measurement. The gases and the solid's free atoms are in each method, in Gaussians, with rev-vdW-DF2's vibrations. The atoms condense by their elements' measured enthalpies of sublimation (CRC Handbook, 2000), and a compound forms from its elements in rev-vdW-DF2. It has no spin–orbit coupling, whose lowering of a heavy atom would put deposition further downhill. No rate or simulation uses it. Against the tabulated enthalpies of 12 reductions of gaseous halides and oxides by H₂, the mean absolute error was 0.46 eV (20% of the mean size) in ωB97M-V, 0.55 (23%) in ωB97M(2) and 0.35 (15%) in CCSD(T). So ωB97M-V missed our pass mark (0.5 eV and 15%). On the 26 reactions by which the slabs' methods were checked, the mean absolute error was 0.72 eV (21% of the mean size) in ωB97M-V, 0.85 (25%) in ωB97M(2) and 0.32 (9.4%) in CCSD(T). On the 3 that burn ligands, the mean absolute error was 1.68 eV (2.7% of the mean size) in ωB97M-V, 1.68 (2.7%) in ωB97M(2) and 0.32 (2.1%) in CCSD(T) (on the 1 that gave a value). No scored case had Rh or Ir.", "enthalpy_at_25_°C_eV": {"CCSD(T)": 7.82, "ωB97M-V": 8.5, "ωB97M(2)": 8.86}}}, "doses": [{"dose": "Ir(acac)(CO)2", "sum": "Ir(acac)(CO)2(g) → Ir(s) + 4 CO(g) + 7/2 H2(g) + 3/2 C2*", "steps": [{"step": "Ir(acac)(CO)2(g) → Ir(acac)(CO)2*", "rev-vdW-DF2": [-4.36, 0.0, 3.6, 3.6, 3.6], "r²SCAN+rVV10": [-5.1, 0.0, 3.6, 3.6, 3.6], "optB88-vdW": [-4.24, 0.0, 3.6, 3.6, 3.6], "RPBE": [-1.97, 0.0, 3.6, 3.6, 3.6]}, {"step": "Ir(acac)(CO)2* → Ir(CO)2* + acac*", "rev-vdW-DF2": [-0.71, 0.06, 12.4, 12.5, 12.5], "r²SCAN+rVV10": [-0.69, 0.1, 11.9, 12.1, 12.2], "optB88-vdW": [-0.63, 0.04, 12.6, 12.7, 12.7], "RPBE": [-1.01, 0.0, 13.0, 13.1, 13.1], "bonds_at_the_saddle": "Ir–O 2.85 Å", "log10_prefactor": 13.0}, {"step": "acac* → CH3C(CH)O* + CH3CO*", "rev-vdW-DF2": [-0.55, 0.65, 6.5, 7.7, 8.5], "r²SCAN+rVV10": [-0.6, 0.68, 6.2, 7.4, 8.3], "optB88-vdW": [-0.56, 0.64, 6.7, 7.8, 8.6], "RPBE": [-0.72, 0.66, 6.5, 7.6, 8.5], "bonds_at_the_saddle": "C–C 2.10 Å", "log10_prefactor": 13.4}, {"step": "CH3C(CH)O* → CH3CO* + CH*", "rev-vdW-DF2": [-0.5, 1.0, 2.5, 4.3, 5.5], "r²SCAN+rVV10": [-0.59, 1.05, 2.0, 3.9, 5.2], "optB88-vdW": [-0.44, 1.09, 1.6, 3.5, 4.9], "RPBE": [-0.51, 1.11, 1.4, 3.4, 4.7], "bonds_at_the_saddle": "C–C 1.78 Å", "log10_prefactor": 13.1}, {"step": "Ir(CO)2* → Ir(CO)* + CO*", "rev-vdW-DF2": [-0.34, 0.08, 12.1, 12.2, 12.3], "r²SCAN+rVV10": [-0.41, 0.05, 12.3, 12.4, 12.5], "optB88-vdW": [-0.35, 0.06, 12.2, 12.3, 12.4], "RPBE": [-0.48, 0.05, 12.4, 12.5, 12.5], "bonds_at_the_saddle": "Ir–C 2.37 Å", "log10_prefactor": 12.9}, {"step": "CH3CO* → CH2CO* + H*", "times": "2", "rev-vdW-DF2": [0.04, 1.0, 3.5, 5.1, 6.2], "r²SCAN+rVV10": [0.0, 0.93, 4.3, 5.7, 6.8], "optB88-vdW": [0.1, 1.11, 2.3, 4.1, 5.4], "RPBE": [0.13, 1.13, 2.2, 4.0, 5.3], "bonds_at_the_saddle": "C–H 1.49 Å", "log10_prefactor": 13.9}, {"step": "CH2CO* → CO* + CH2*", "times": "2", "rev-vdW-DF2": [-1.27, 0.03, 12.3, 12.3, 12.3], "r²SCAN+rVV10": [-1.44, 0.0, 12.6, 12.6, 12.6], "optB88-vdW": [-1.28, 0.05, 12.1, 12.2, 12.2], "RPBE": [-1.38, 0.02, 12.4, 12.4, 12.4], "bonds_at_the_saddle": "C–C 1.54 Å", "log10_prefactor": 12.6}, {"step": "Ir(CO)* → Ir* + CO*", "rev-vdW-DF2": [-0.03, 0.45, 8.0, 8.8, 9.3], "r²SCAN+rVV10": [-0.07, 0.46, 7.9, 8.7, 9.3], "optB88-vdW": [-0.03, 0.46, 7.8, 8.6, 9.2], "RPBE": [-0.01, 0.52, 7.1, 8.1, 8.8], "bonds_at_the_saddle": "Ir–C 2.41 Å", "log10_prefactor": 12.7}, {"step": "CO* → CO(g)", "times": "4", "rev-vdW-DF2": [2.45, 2.45, -9.7, -5.3, -2.3], "r²SCAN+rVV10": [2.71, 2.71, -12.5, -7.6, -4.2], "optB88-vdW": [2.4, 2.4, -9.1, -4.8, -1.9], "RPBE": [2.14, 2.14, -6.4, -2.6, 0.1], "log10_prefactor": 16.2}, {"step": "CH2* → CH* + H*", "times": "2", "rev-vdW-DF2": [-0.4, 0.49, 8.3, 9.0, 9.6], "r²SCAN+rVV10": [-0.51, 0.47, 8.5, 9.3, 9.8], "optB88-vdW": [-0.3, 0.57, 7.5, 8.4, 9.0], "RPBE": [-0.27, 0.56, 7.5, 8.4, 9.1], "bonds_at_the_saddle": "C–H 1.22 Å", "log10_prefactor": 13.4}, {"step": "CH* → C* + H*", "times": "3/2", "rev-vdW-DF2": [0.05, 0.94, 4.4, 6.0, 7.1], "r²SCAN+rVV10": [-0.08, 0.89, 4.9, 6.4, 7.4], "optB88-vdW": [0.09, 0.99, 3.9, 5.5, 6.7], "RPBE": [0.12, 0.99, 3.9, 5.5, 6.7], "bonds_at_the_saddle": "C–H 1.51 Å", "log10_prefactor": 14.2}, {"step": "CH* + C* → CHC*", "times": "3/2", "rev-vdW-DF2": [-0.23, 1.12, 1.4, 3.5, 4.9], "r²SCAN+rVV10": [-0.16, 1.18, 0.8, 3.0, 4.5], "optB88-vdW": [-0.19, 1.12, 1.4, 3.4, 4.9], "RPBE": [-0.15, 1.17, 0.9, 3.0, 4.5], "bonds_at_the_saddle": "C–C 2.28 Å", "log10_prefactor": 13.3}, {"step": "CHC* → C2* + H*", "times": "3/2", "rev-vdW-DF2": [0.2, 1.07, 3.0, 4.9, 6.1], "r²SCAN+rVV10": [0.09, 1.04, 3.3, 5.1, 6.3], "optB88-vdW": [0.26, 1.13, 2.4, 4.3, 5.7], "RPBE": [0.26, 1.14, 2.4, 4.3, 5.6], "bonds_at_the_saddle": "C–H 1.53 Å", "log10_prefactor": 14.3}, {"step": "2 H* → H2*, with no saddle by assumption", "times": "7/2", "note": "Many starts of H2* fell apart as they relaxed on the learned potential PET-MAD, so the simulation lets it split and rejoin with no saddle, beside any path that has one. DFT didn't test that.", "reaction_energy_eV": {"rev-vdW-DF2": 1.48, "r²SCAN+rVV10": 1.76, "optB88-vdW": 1.35, "RPBE": 1.31}}, {"step": "H2* → H2(g)", "times": "7/2", "rev-vdW-DF2": [0.06, 0.06, 11.6, 11.6, 11.5], "r²SCAN+rVV10": [0.07, 0.07, 11.5, 11.5, 11.4], "optB88-vdW": [0.07, 0.07, 11.4, 11.4, 11.4], "RPBE": [-0.02, 0.0, 12.4, 12.2, 12.1], "log10_prefactor": 12.1}, {"step": "Ir* → Ir(s)", "reaction_energy_eV": {"rev-vdW-DF2": -0.52, "r²SCAN+rVV10": -0.51, "optB88-vdW": -0.49, "RPBE": -0.47}}]}, {"dose": "HCOOH", "sum": "6 HCOOH(g) + 3/2 C2* → 9 CO(g) + 3 H2(g) + 3 H2O(g)", "steps": [{"step": "HCOOH(g) → HCOOH*", "times": "6", "rev-vdW-DF2": [-1.11, 0.0, 5.1, 5.0, 5.0], "r²SCAN+rVV10": [-1.35, 0.0, 5.1, 5.0, 5.0], "optB88-vdW": [-1.12, 0.0, 5.1, 5.0, 5.0], "RPBE": [-0.47, 0.0, 5.1, 5.0, 4.9]}, {"step": "HCOOH* → COOH* + H*", "times": "6", "rev-vdW-DF2": [-1.01, 0.1, 11.7, 11.8, 11.9], "r²SCAN+rVV10": [-1.17, 0.06, 12.1, 12.1, 12.2], "optB88-vdW": [-0.94, 0.16, 11.1, 11.3, 11.5], "RPBE": [-0.99, 0.21, 10.6, 10.9, 11.1], "bonds_at_the_saddle": "C–H 1.16 Å", "log10_prefactor": 12.7}, {"step": "COOH* → CO* + OH*", "times": "6", "rev-vdW-DF2": [-1.0, 0.43, 9.3, 10.0, 10.6], "r²SCAN+rVV10": [-1.12, 0.46, 8.9, 9.7, 10.3], "optB88-vdW": [-1.03, 0.4, 9.6, 10.3, 10.8], "RPBE": [-1.04, 0.41, 9.5, 10.2, 10.7], "bonds_at_the_saddle": "C–O 1.62 Å", "log10_prefactor": 13.8}, {"step": "2 OH* → H2O* + O*", "times": "3", "rev-vdW-DF2": [0.44, 0.77, 5.8, 7.1, 7.9], "r²SCAN+rVV10": [0.52, 0.92, 4.2, 5.7, 6.8], "optB88-vdW": [0.45, 0.79, 5.6, 6.9, 7.8], "RPBE": [0.38, 0.66, 7.0, 8.0, 8.7], "bonds_at_the_saddle": "O–H 1.16 Å, H–O 1.27 Å", "log10_prefactor": 13.8}, {"step": "H2O* → H2O(g)", "times": "3", "rev-vdW-DF2": [0.72, 0.72, 7.8, 9.0, 9.7], "r²SCAN+rVV10": [0.9, 0.9, 5.9, 7.4, 8.4], "optB88-vdW": [0.71, 0.71, 8.0, 9.1, 9.8], "RPBE": [0.29, 0.29, 12.4, 12.8, 13.0], "log10_prefactor": 15.3}, {"step": "C2* + H* → CHC*", "times": "3/2", "rev-vdW-DF2": [-0.2, 0.87, 3.8, 5.4, 6.6], "r²SCAN+rVV10": [-0.09, 0.95, 2.9, 4.7, 6.0], "optB88-vdW": [-0.26, 0.87, 3.8, 5.4, 6.6], "RPBE": [-0.26, 0.87, 3.8, 5.4, 6.6], "bonds_at_the_saddle": "C–H 1.53 Å", "log10_prefactor": 13.1}, {"step": "CHC* → CH* + C*", "times": "3/2", "rev-vdW-DF2": [0.23, 1.35, -0.8, 1.7, 3.4], "r²SCAN+rVV10": [0.16, 1.33, -0.7, 1.8, 3.5], "optB88-vdW": [0.19, 1.31, -0.4, 1.9, 3.6], "RPBE": [0.15, 1.32, -0.5, 1.9, 3.6], "bonds_at_the_saddle": "C–C 2.28 Å", "log10_prefactor": 13.5}, {"step": "CH* → C* + H*", "times": "3/2", "values": "as above"}, {"step": "C* + O* → CO*", "times": "3", "rev-vdW-DF2": [-0.77, 1.3, -0.9, 1.5, 3.2], "r²SCAN+rVV10": [-0.7, 1.4, -1.9, 0.7, 2.5], "optB88-vdW": [-0.83, 1.34, -1.3, 1.1, 2.9], "RPBE": [-1.08, 1.45, -2.5, 0.2, 2.1], "bonds_at_the_saddle": "C–O 1.97 Å", "log10_prefactor": 13.0}, {"step": "CO* → CO(g)", "times": "9", "values": "as above"}, {"step": "2 H* → H2*, with no saddle by assumption", "times": "3", "values": "as above"}, {"step": "H2* → H2(g)", "times": "3", "values": "as above"}]}]}, "competing_reactions": {"fastest_steps_of_each_reactant_and_ligand": {"Ir(acac)(CO)2*": [{"step": "Ir(acac)(CO)2* → Ir(acac)(CO)* + CO*", "rev-vdW-DF2": [-0.58, 0.02, 12.5, 12.6, 12.6], "r²SCAN+rVV10": [-0.63, 0.0, 12.7, 12.7, 12.7], "optB88-vdW": [-0.56, 0.01, 12.7, 12.7, 12.7], "RPBE": [-0.76, 0.0, 12.9, 12.9, 12.9], "bonds_at_the_saddle": "Ir–C 2.34 Å", "log10_prefactor": 12.7}, {"step": "Ir(acac)(CO)2* → Ir(CO)2* + acac*", "values": "as above"}, {"step": "Ir(acac)(CO)2* → Ir(CH3C(O)CC(CH3)O)(CO)2* + H*", "rev-vdW-DF2": [-0.46, 1.04, 4.2, 5.9, 7.1], "r²SCAN+rVV10": [-0.48, 1.1, 3.5, 5.3, 6.6], "optB88-vdW": [-0.38, 1.12, 3.3, 5.2, 6.5], "RPBE": [-0.58, 0.93, 5.3, 6.8, 7.9], "bonds_at_the_saddle": "C–H 1.52 Å", "log10_prefactor": 15.0}, {"step": "Ir(acac)(CO)2* → Ir(acac)(CO)2(g)", "rev-vdW-DF2": [4.36, 4.36, -28.1, -20.1, -14.4], "r²SCAN+rVV10": [5.1, 5.1, -36.0, -26.6, -20.0], "optB88-vdW": [4.24, 4.24, -26.9, -19.1, -13.6], "RPBE": [1.97, 1.97, -2.7, 0.9, 3.4], "log10_prefactor": 18.3}], "HCOOH*": [{"step": "HCOOH* → COOH* + H*", "values": "as above"}, {"step": "HCOOH* → HCOO* + H*", "rev-vdW-DF2": [-1.2, 0.24, 11.6, 11.8, 11.9], "r²SCAN+rVV10": [-1.36, 0.28, 11.2, 11.4, 11.7], "optB88-vdW": [-1.18, 0.24, 11.6, 11.8, 12.0], "RPBE": [-1.13, 0.2, 12.0, 12.1, 12.2], "bonds_at_the_saddle": "O–H 1.57 Å", "log10_prefactor": 13.9}, {"step": "acac* + HCOOH* → Hacac* + HCOO*", "rev-vdW-DF2": [-0.61, 0.37, 8.0, 8.7, 9.2], "r²SCAN+rVV10": [-0.7, 0.35, 8.1, 8.8, 9.3], "optB88-vdW": [-0.6, 0.31, 8.6, 9.2, 9.6], "RPBE": [-0.46, 0.43, 7.4, 8.2, 8.7], "bonds_at_the_saddle": "O–H 1.62 Å, O–H 1.01 Å", "log10_prefactor": 11.9}, {"step": "HCOOH* → HCOOH(g)", "rev-vdW-DF2": [1.11, 1.11, 5.1, 7.1, 8.4], "r²SCAN+rVV10": [1.35, 1.35, 2.7, 5.0, 6.7], "optB88-vdW": [1.12, 1.12, 5.0, 7.0, 8.3], "RPBE": [0.47, 0.47, 12.0, 12.7, 13.1], "log10_prefactor": 16.9}], "acac*": [{"step": "acac* → CH3C(O)CC(CH3)O* + H*", "rev-vdW-DF2": [-0.38, 0.55, 8.3, 9.2, 9.8], "r²SCAN+rVV10": [-0.44, 0.57, 8.1, 9.0, 9.7], "optB88-vdW": [-0.37, 0.57, 8.2, 9.1, 9.7], "RPBE": [-0.48, 0.51, 8.8, 9.6, 10.1], "bonds_at_the_saddle": "C–H 1.49 Å", "log10_prefactor": 14.1}, {"step": "acac* + HCOOH* → Hacac* + HCOO*", "values": "as above"}, {"step": "acac* → CH3C(CH)O* + CH3CO*", "values": "as above"}], "CO*": [{"step": "CO* → CO(g)", "values": "as above"}, {"step": "CO* → C* + O*", "rev-vdW-DF2": [0.77, 2.07, -9.9, -6.1, -3.5], "r²SCAN+rVV10": [0.7, 2.1, -10.2, -6.4, -3.7], "optB88-vdW": [0.83, 2.17, -11.0, -7.0, -4.3], "RPBE": [1.08, 2.54, -14.8, -10.2, -7.0], "bonds_at_the_saddle": "C–O 1.97 Å", "log10_prefactor": 12.1}]}, "the_precursor_alone": {"about": "One dose and purge of the precursor on the clean face at 400 °C, in rev-vdW-DF2's simulation.", "gases_given_off_less_taken_up_per_nm2": {"CO(g)": 16, "H2(g)": 14, "Ir(acac)(CO)2(g)": -4.5, "CH2CO(g)": 1.8, "C2H2(g)": 0.34, "CH3CHO(g)": 0.13}, "left_on_each_nm2": {"C2*": 5.5}, "one_of_its_routes": "Ir(acac)(CO)2(g) → Ir(s) + 2 CH2CO(g) + 2 CO(g) + 3/2 H2(g) + 1/2 C2*", "steps": [{"step": "Ir(acac)(CO)2(g) → Ir(acac)(CO)2*", "values": "as above"}, {"step": "Ir(acac)(CO)2* → Ir(CO)2* + acac*", "values": "as above"}, {"step": "acac* → CH3C(CH)O* + CH3CO*", "values": "as above"}, {"step": "CH3C(CH)O* → CH3CO* + CH*", "values": "as above"}, {"step": "Ir(CO)2* → Ir(CO)* + CO*", "values": "as above"}, {"step": "CH3CO* → CH2CO* + H*", "times": "2", "values": "as above"}, {"step": "CH2CO* → CH2CO(g)", "times": "2", "rev-vdW-DF2": [2.22, 2.22, -6.1, -2.2, 0.6], "r²SCAN+rVV10": [2.44, 2.44, -8.5, -4.1, -1.1], "optB88-vdW": [2.17, 2.17, -5.6, -1.8, 0.9], "RPBE": [1.55, 1.55, 1.0, 3.7, 5.6], "log10_prefactor": 17.3}, {"step": "Ir(CO)* → Ir* + CO*", "values": "as above"}, {"step": "CO* → CO(g)", "times": "2", "values": "as above"}, {"step": "CH* → C* + H*", "times": "1/2", "values": "as above"}, {"step": "CH* + C* → CHC*", "times": "1/2", "values": "as above"}, {"step": "CHC* → C2* + H*", "times": "1/2", "values": "as above"}, {"step": "2 H* → H2*, with no saddle by assumption", "times": "3/2", "values": "as above"}, {"step": "H2* → H2(g)", "times": "3/2", "values": "as above"}, {"step": "Ir* → Ir(s)", "values": "as above"}]}, "by_thermodynamics": {"about": "Each reactant's most favourable overall reaction by itself or with the film, whatever its rate, among the calculated solids and this network's gases, by rev-vdW-DF2's free energy at 300 °C.", "Ir(acac)(CO)2": {"reaction": "Ir(acac)(CO)2(g) → Ir(s) + 13/4 C(s) + 2 CO2(g) + 7/4 CH4(g)", "electronic energy, and free energy at 200, 300 and 400 °C with each gas at 1 bar, in eV": {"rev-vdW-DF2": [-2.57, -4.21, -4.52, -4.82], "r²SCAN+rVV10": [-2.59, -4.23, -4.54, -4.84], "optB88-vdW": [-2.44, -4.08, -4.39, -4.69], "RPBE": [-2.17, -3.81, -4.12, -4.43]}, "agreement": "The functionals agree on the sign at 300 °C, where they differ by up to 0.42 eV, or 10% of its mean size."}, "HCOOH": {"reaction": "HCOOH(g) → 3/4 CO2(g) + 1/4 CH4(g) + 1/2 H2O(g)", "electronic energy, and free energy at 200, 300 and 400 °C with each gas at 1 bar, in eV": {"rev-vdW-DF2": [-0.48, -0.78, -0.84, -0.9], "r²SCAN+rVV10": [-0.51, -0.81, -0.87, -0.93], "optB88-vdW": [-0.5, -0.8, -0.86, -0.92], "RPBE": [-0.62, -0.92, -0.98, -1.04]}, "agreement": "The functionals agree on the sign at 300 °C, where they differ by up to 0.14 eV, or 16% of its mean size."}}, "decomposition_in_the_gas": {"method": "Single points in Gaussian bases in our DFT code, on PBE0-D3(BJ) structures, for the single steps that a search with the learned potential OrbMol-v2 found likeliest. Saddles have transition-state theory's rates, and bonds that break without one a ceiling, from rejoining at every collision. The rates are for 10 Pa of the vapour in 100 Pa of N2, and are forward ones alone, so less is lost where the products rejoin. Surfaces, chains and routes of several steps aren't counted, and can be far faster. Against 5 measured rates of silanes' and aluminium alkyls' eliminations at high pressure, the rates were off by a mean factor of 18.1 in ωB97M-V, 19.8 in PBE0-D3(BJ) and 86.0 in r²SCAN-D4. As free-energy barriers, in ωB97M-V, 8 differences between them of over 0.2 eV (0.68 on average) were 29% off, and 100% had the right sign. So ωB97M-V missed our pass mark (tenfold, with differences under 50% off and 85% right in sign). No transition metal's rate was checked, nor the slowing at low pressure. These rates aren't in the simulation.", "Ir(acac)(CO)2": {"fastest_at_400_°C": "Ir(acac)(CO)2 → Ir(acac)(CO) + CO", "log10 of a ceiling on the calculated channels' forward rate per second at 200, 300 and 400 °C": {"ωB97M-V": [-11.7, -6.4, -2.7], "PBE0-D3(BJ)": [-14.8, -9.0, -5.0], "r²SCAN-D4": [-15.8, -9.8, -5.7], "ωB97M(2)": [-13.8, -8.1, -4.2], "CCSD(T)": [-12.9, -7.4, -3.6]}}, "HCOOH": {"fastest_at_400_°C": "HCOOH → H2O + CO", "log10 of the calculated channels' forward rate per second at 200, 300 and 400 °C": {"ωB97M-V": [-18.4, -13.1, -9.4], "PBE0-D3(BJ)": [-18.0, -12.8, -9.1], "r²SCAN-D4": [-16.7, -11.7, -8.2], "ωB97M(2)": [-18.3, -13.0, -9.3], "CCSD(T)": [-18.4, -13.1, -9.3]}}}}, "simulated_growth": {"about": "Simulated every 25 °C. Growth is the metal's atoms a nm² in the last cycle, and counts from 0.15. It's unlimited, as in chemical vapour deposition, if it's over 30 or if a dose of the precursor by itself still deposits over a quarter as much after 200 to 1,900 s of it, on the shared steps, which lack any traps or routes that this cycle's add. That deposit may then still be changing, by tenfold or more. What one reactant deposits otherwise is named at about that share, and etching is a net loss of the metal. Such rates assume an endless supply of gas. Self-limited growth needn't be saturated, since the cycle may clear the residues that stop a reactant by itself. A window is where growth is self-limited, the metal's share of the deposit is within 9 at.% of the film's, the precursor doesn't go on depositing with its residues, and no foreign solid is named. One is named only if it's favoured at the end of every dose (in unlimited growth, of the precursor's), among the elements and the incomplete set of compounds, nearly all binary, that were calculated. The face also has to hold over one atom a nm² of each of its foreign elements, even if only in whole ligands, so a solid may be favoured within a window too. Of several, the one that gains most for each of its atoms is named, though another may be more stable. Wherever growth passed those tests as self-limited, up to five cycles were also run with the precursor's dose 100 times as long, and likewise with that of any co-reactant with Al or Zn. The precursor's part of a deposit is its metal, and that co-reactant's is all the rest. Unless that part was then under 4.5 atoms a nm², or under 7.5 times the usual growth, whole runs followed with the dose 10 and 100 times as long, and one that swings gives its mean. A rise from one length to the next is steep if each usual dose's length adds over 0.15 atoms a nm², and over a quarter of the usual growth. Growth doesn't count as self-limited where that part passes 45 atoms a nm² (80 for the precursor on a metal, with a co-reactant of Si or B, or with one of Al or Zn where the precursor alone deposits under 0.15) with or after a steep rise, even if it then levels off. Where the hundredfold dose gave under 45, but over 13.5 and over 22.5 times the usual growth, a dose 1,000 times as long was run too, which counts only if its own rise is steep. All those runs start from the clean face, which a longer dose can poison sooner, so a rise can be missed. The amounts are given up to 400 °C, and not for the further runs. All four functionals put every checked deposition from a halide, a carbonyl or RuO4 too far uphill, by about half of its enthalpy's mean size, so a lack of growth, or etching, may be false even where they agree.", "doubt": "In the model all sites are alike, and each fragment and top has the best place that was found, so on this face every site can act as the step's edge, and the terraces have no paths of their own. As the precursor lands, a ligand already lets go of much of its hold on the metal, so its binding includes that, and its first barriers aren't those of the whole molecule. Whether a search finds such a form is partly chance, and can make similar precursors' binding differ by over 2 eV. The precursor's carbon has no sink in the model's main runs, so any that stays shuts the face, and limits the growth by assumption. A lack of deposition by the precursor alone, or a window's upper end, is therefore no sign that it's stable. In the other limit, if its carbon can also become graphite with no barrier, which may be too easy, the precursor alone first goes on depositing at 200 °C in rev-vdW-DF2. Only bare C atoms and chains become graphite, so any other fragments can jam the face, and delay that by over 100 K.", "rev-vdW-DF2": {"outcomes": {"50 to 200 °C": "no growth of Ir, with solid C favoured", "225 to 300 °C": "self-limited growth, with solid C favoured", "325 to 650 °C": "self-limited growth"}, "°C": [100, 150, 200, 250, 300, 350, 400], "Ir in a cycle": [0, 0, 0.016, 1.9, 4.6, 5.2, 4.8], "Ir from the precursor alone, with no sink for its carbon": [0, 0, 0, 0.0083, 0, 0.0052, 0.01], "Ir from the precursor alone, if its residues can form solids, and its carbon graphite, with no barrier": [0, 0.021, 5.5, 8.6, 17, 120, 1000], "C left in broken ligands by its first dose": [11, 19, 18, 14, 11, 11, 11], "at_200_°C_where_the_cycles_give_no_growth": {"left_on_each_nm2": {"C2*": 2.7, "CH3C(CH)O*": 1.6, "O*": 1.4, "CHC*": 1.2}, "most_limiting_step": "C* + O* → CO*, in the dose and purge of HCOOH. Its barrier on the bare face is 1.30 eV. Made ten times faster both ways, it raises the growth a few cycles later from 0.016 to 0.5, the most of 28 tried that pile up no residue. Over the last 20 of 200 more cycles the mean growth is 0.55 with that haste, and 0.016 without."}}, "r²SCAN+rVV10": {"outcomes": {"50 to 250 °C": "no growth of Ir, with solid C favoured", "275 to 325 °C": "self-limited growth, with solid C favoured", "350 to 650 °C": "self-limited growth"}, "°C": [100, 150, 200, 250, 300, 350, 400], "Ir in a cycle": [0.0091, 0, 0.011, 0.13, 0.68, 5.3, 6.3], "Ir from the precursor alone, with no sink for its carbon": [0.011, 0, 0, 0.0056, 0.016, 0.0093, 0.019], "Ir from the precursor alone, if its residues can form solids, and its carbon graphite, with no barrier": [0.012, 0, 0.024, 5.7, 9.2, 27, 180], "C left in broken ligands by its first dose": [9.6, 12, 19, 18, 14, 12, 13], "at_250_°C_where_the_cycles_give_no_growth": {"left_on_each_nm2": {"H*": 5.5, "C2*": 4.0, "O*": 1.5, "CHC*": 1.2}, "most_limiting_step": "HCOOH* → COOH* + H*, in the dose and purge of HCOOH. Its barrier on the bare face is 0.06 eV. Made ten times faster both ways, it raises the growth a few cycles later from 0.13 to 0.47, the most of 28 tried that pile up no residue. Over the last 20 of 200 more cycles the mean growth is 0.45 with that haste, and 0.13 without."}}, "optB88-vdW": {"outcomes": {"50 to 175 °C": "no growth of Ir, with solid C favoured", "200 to 275 °C": "self-limited growth, with solid C favoured", "300 to 650 °C": "unlimited growth, with solid C favoured"}, "°C": [100, 150, 200, 250, 300, 350, 400], "Ir in a cycle": [0, 0, 0.2, 3.3, 7.1, 14, 33], "Ir from the precursor alone, with no sink for its carbon": [0, 0, 0.028, 0.29, 2.6, 8.1, 25], "Ir from the precursor alone, if its residues can form solids, and its carbon graphite, with no barrier": [0, 0, 0.03, 8.1, 15, 42, 290], "atoms a nm² in a cycle with longer doses of Ir(acac)(CO)2": {"275 °C": {"times as long": [1, 10, 100], "Ir": [5.7, 12, 49]}}, "still_changing_in_the_last_cycle": "200 °C", "C left in broken ligands by its first dose": [12, 20, 19, 13, 12, 11, 11], "at_175_°C_where_the_cycles_give_no_growth": {"left_on_each_nm2": {"CH3C(CH)O*": 2.6, "CHC(C)O*": 1.4, "O*": 1.3, "H*": 0.76}, "most_limiting_step": "The face is still slowly filling with O, of which the doses remove less than they bring."}}, "RPBE": {"outcomes": {"50 to 400 °C": "no growth of Ir, with solid C favoured", "425 to 650 °C": "self-limited growth, with solid C favoured"}, "°C": [100, 150, 200, 250, 300, 350, 400], "Ir in a cycle": [0, 0, 0, 0, 0.014, 0.043, 0.1], "Ir from the precursor alone, with no sink for its carbon": [0, 0, 0, 0, 0, 0, 0], "Ir from the precursor alone, if its residues can form solids, and its carbon graphite, with no barrier": [0, 0, 2.6, 7.0, 36, 780, 11000], "C left in broken ligands by its first dose": [8.7, 14, 15, 12, 11, 11, 11], "at_400_°C_where_the_cycles_give_no_growth": {"left_on_each_nm2": {"C2*": 5.4}, "most_limiting_step": "HCOOH* → COOH* + H*, in the dose and purge of HCOOH. Its barrier on the bare face is 0.21 eV. Made ten times faster both ways, it raises the growth a few cycles later from 0.1 to 0.7, the most of 30 tried that pile up no residue. Over the last 20 of 200 more cycles the mean growth is 0.7 with that haste, and 0.1 without."}}, "rev-vdW-DF2, if every adsorbate crowds every other": {"50 to 350 °C": "no growth of Ir, with solid C favoured", "375 °C": "growth, with solid C favoured; the deposit rises steeply with a longer dose of Ir(acac)(CO)2, to several layers", "400 to 450 °C": "self-limited growth", "475 to 650 °C": "unlimited growth, with solid C favoured"}}, "one_simulated_cycle": {"about": "Cycle 3 of rev-vdW-DF2's simulation at 375 °C, on each nm². Only the largest amounts are given.", "doses": [{"dose": "Ir(acac)(CO)2", "gases_given_off_less_taken_up": {"CO(g)": 21, "H2(g)": 15, "Ir(acac)(CO)2(g)": -5.0, "CH2CO(g)": 2.2, "C2H2(g)": 0.41, "CH3CHO(g)": 0.19}, "left_after_its_purge": {"C2*": 5.5}}, {"dose": "HCOOH", "gases_given_off_less_taken_up": {"HCOOH(g)": -30000, "H2(g)": 18000, "CO2(g)": 18000, "CO(g)": 13000, "H2O(g)": 13000}, "left_after_its_purge": {"CO*": 2.6, "O*": 0.84}}]}, "simulated_window_up_to_400_°C": {"rev-vdW-DF2": "325 to 400 °C", "r²SCAN+rVV10": "350 to 400 °C", "optB88-vdW": "none", "RPBE": "none", "agreement": "The functionals disagree on whether there is one.", "rev-vdW-DF2, if every adsorbate crowds every other": "400 °C", "what the precursor's own deposition leaves of each window if its carbon can also become graphite with no barrier": {"rev-vdW-DF2": "none", "r²SCAN+rVV10": "none"}, "caveat": "Within rev-vdW-DF2's window, a long dose of the precursor by itself favours solid C. It might go on decomposing on that solid, which the model can't show, so a real window may end far lower.", "solids_within_a_cycle": "At 375 °C rev-vdW-DF2 favours solid C after Ir(acac)(CO)2, by 1.12 eV an atom. The model keeps such atoms on top, for another dose to remove, so a real film may be less pure, or that solid.", "self-limited growth, without the window's other conditions": {"rev-vdW-DF2": "225 to 400 °C", "r²SCAN+rVV10": "275 to 400 °C", "optB88-vdW": "200 to 275 °C", "RPBE": "none"}}}